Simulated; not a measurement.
{"formula": "Li13P4N10Br3", "space_group": "Fm-3m", "property": "elastic stiffness", "method": {"name": "r²SCAN, from the stresses under strains of about 1% with the atoms relaxed, at 0 K", "program": "dft", "known_error": "In our tests of r²SCAN on semiconductors and insulators without moments, the bulk modulus was typically 6% from the measured one (167 crystals), and the shear modulus 4%, mostly too high (57)."}, "notes": ["The constants are the independent ones, in Voigt's notation.", "The first three moduli are a polycrystal's, as Hill's means of Reuss's and Voigt's bounds, and they give the sound speeds and the Debye temperature. The hydrostatic bulk modulus is a single crystal's, in the limit of zero pressure. The minimum conductivity is Cahill's estimate of what vibrations alone would carry in the same solid fully disordered, at high temperature, and isn't the crystal's.", "An elastically stable crystal can still have unstable vibrations.", "The remaining notes are on the crystal's structure and ground state.", "The gap in r²SCAN is typically 20 to 30% too narrow, by our tests."], "structure": {"cell": {"a": 13.992}, "sites": [["Li", "24e", 0.1417, 0, 0], ["Li", "32f", 0.3666, 0.3666, 0.3666], ["Li", "48h", 0, 0.1821, 0.1821], ["P", "32f", 0.1779, 0.1779, 0.1779], ["N", "32f", 0.1131, 0.1131, 0.1131], ["N", "48g", 0.1144, 0.25, 0.25], ["Br", "24e", 0.3154, 0, 0]], "relaxed_in": "r²SCAN", "starting_structure": "a measured one from the Crystallography Open Database"}, "values": {"bulk_modulus_GPa": 69.0, "shear_modulus_GPa": 41.0, "young_modulus_GPa": 103, "poisson_ratio": 0.25, "elastically_stable": true, "elastic_constants_GPa": {"C11": 172, "C12": 17.5, "C44": 26.0}, "density_g_per_cm3": 2.88, "hydrostatic_bulk_modulus_GPa": 69.0, "bulk_modulus_bounds_GPa": [69.0, 69.0], "shear_modulus_bounds_GPa": [35.4, 46.5], "universal_anisotropy_index": 1.6, "bulk_over_shear_modulus": 1.68, "young_moduli_along_x_y_z_GPa": [169, 169, 169], "linear_compressibilities_along_x_y_z_per_TPa": [4.83, 4.83, 4.83], "longitudinal_sound_speed_km_per_s": 6.55, "transverse_sound_speed_km_per_s": 3.77, "mean_sound_speed_km_per_s": 4.19, "debye_temperature_K": 554, "minimum_lattice_thermal_conductivity_W_per_m_K": 1.5}, "ground_state": {"method": "r²SCAN", "program": "dft", "energy_above_hull_meV_per_atom": 0, "magnetic_order": "none"}, "run_times": {"this_property": ["r²SCAN relaxation in a fixed cell for the elastic constants, 3 runs (60 atoms, 3×3×3 k-mesh): from 8 s (1 step) to 34 s (6 steps) on 16 vCPUs (AMD EPYC), summing to 75 s."]}}